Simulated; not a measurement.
{"formula": "Tl3U2PuSe6", "space_group": "C2/m", "property": "Bader charges", "method": {"name": "r²SCAN+rVV10, with Bader's analysis of the density", "program": "our DFT code", "known_error": "In our tests on over 100 crystals, our DFT code's and VASP's mean charges of an element differed by 0.01 e in the median, and by about 0.3 e at most, in perchlorates, where our DFT code's match a calculation with all the electrons."}, "notes": ["A Bader charge is not an oxidation state: in a salt it's usually smaller, and in an alloy it also counts how the atoms share the space.", "Our own script averages the atoms' charges, and gives any maximum of the density on a bond between two like atoms of a non-metal or metalloid to those atoms.", "The values leave out spin–orbit coupling.", "The remaining notes are on the crystal's structure and ground state.", "A partly filled 5f shell has several states in r²SCAN, and a calculation can end in one that is up to 0.1 eV per atom above the lowest, with another gap and another ranking of the magnetic orders.", "The ground state's moments on uranium and plutonium are the spins alone, without the orbital moments that spin–orbit coupling brings. The real moments on uranium and plutonium, and their order, may be quite different, or they may vanish.", "r²SCAN puts the filled 5f levels of uranium and plutonium too high and the empty ones too low, so the real gap may be much wider than r²SCAN's.", "r²SCAN+rVV10 can choose the wrong magnetic order, or give one to a crystal that really has none."], "caution": "The crystal's structure or ground state is in some doubt; see the notes after the results.", "structure": {"cell": {"a": 7.325, "b": 12.675, "c": 8.107, "beta": 107.61}, "sites": [["Tl", "2a", 0, 0, 0], ["Tl", "4g", 0, 0.3335, 0], ["U", "4h", 0, 0.1666, 0.5], ["Pu", "2d", 0, 0.5, 0.5], ["Se", "4i", 0.2348, 0, 0.7107], ["Se", "8j", 0.2372, 0.3326, 0.7116]], "relaxed_in": "r²SCAN+rVV10", "starting_structure": "a calculated one from the Alexandria database"}, "values": {"mean_charges_e": {"Tl": 0.55, "U": 1.84, "Pu": 1.63, "Se": -1.16}, "mean_basin_volumes_Å3": {"Tl": 31.2, "U": 22.4, "Pu": 22.2, "Se": 33.1}}, "ground_state": {"method": "r²SCAN+rVV10", "program": "our DFT code", "energy_above_hull_meV_per_atom": 3, "magnetic_order": "ferromagnetic", "kind_of_order_is_decided_in_this_method": false}, "notes_on_the_results": {"notes": ["The remaining notes are on the crystal's structure and ground state.", "The magnetic order is undecided, since the states that were compared may fill their orbitals differently."]}, "run_times": {"this_property": ["Our DFT code, r²SCAN+rVV10 single point with Bader charges (12 atoms, 294 k-points, spin-polarised): 7.8 min on 32 vCPUs (Intel Xeon)."]}}